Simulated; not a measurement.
{"material": "amorphous Ge₃₂S₃₈Te₃₀", "nominal_atomic_percent": {"Ge": 32.0, "S": 38.0, "Te": 30.0}, "how_its_cells_were_made": "A learned potential (a NEP) cooled 6 melts of about 100 atoms (starting temperature 1200 K) at 0.7 K/ps, under 0.3 GPa, and another, PET-MAD, annealed them. VASP, in r²SCAN+rVV10 without spin, then relaxed each glass's atoms and volume at 0 K. The melts were cooled under a load, which was chosen to bring six trial glasses near their measured densities. So fast a quench leaves more disorder than a real glass has, and the composition may really crystallise or unmix.", "cells": 6, "density": {"method": "The volume that VASP's r²SCAN+rVV10 gave after the learned potential's quench.", "known_error": "It was about 4% under the measured density in 32 chalcogenide glasses and films.", "g_per_cm3": 4.08}, "thermal_conductivity": {"method": "Calculated by the harmonic theory of Allen and Feldman, in r²SCAN+rVV10 without spin, by our plane-wave PAW DFT code. That relaxed each cell's atoms again at its volume, to 0.003 eV/Å, and found its force constants by perturbation theory, at 300 eV and Γ. They were interpolated to 4×4×4 wavevectors, with the long-ranged forces of the Born charges. Those forces are left out in cell 4, where the filled and empty levels at that k-point, which may be a defect's, lie within 0.5 eV, and the levels there are smeared by 0.05 eV. A mode's diffusivity sums its couplings to the others by the heat flux, and we gave that sum's delta function a Gaussian's standard deviation of 0.45 to 0.47 meV, which is four spacings of the lower half of the modes. The modes have Bose–Einstein statistics, and the structure is frozen at every temperature. Anharmonicity, the long free paths of sound waves, any electrons' heat and a film's interfaces are left out.", "known_error": "It usually reads low, and it failed its check on changes. For about 35 chalcogenide glasses and films at room temperature, it gave a median of about 0.75 of the measured value, and 0.6 to 1.15 for eight in ten. Most bulk selenides read about 0.7, as did Ge₂Sb₂Te₅, the best-measured film, while one laboratory's films and two Te-rich glasses mostly read high. It followed the changes among bulk Ge–Ga–Se glasses, but among like tellurides it did worse than assuming none. Other temperatures are unchecked, and many such glasses soften or crystallise below 600 K.", "numerical_tests": "In tests on about ten chalcogenide cells, another k-point moved the value at 300 K by up to 4%, and the recommended 500 eV by about 1% at most. Leaving out the Born charges' forces lowered it by 2 to 6%. VASP's force constants, with our own sum, gave 7% more in one cell. Twice the atoms moved GeSe₂'s by −1 ± 3%.", "at_300_k_w_per_m_k": 0.15, "its_standard_error_over_the_cells": 0.003, "by_cell_at_300_k_w_per_m_k": {"1": 0.164, "2": 0.144, "3": 0.145, "4": 0.149, "5": 0.15, "6": 0.146}, "thermal_diffusivity_at_300_k_mm2_per_s": 0.118, "by_temperature_w_per_m_k": {"100 K": 0.13, "150 K": 0.14, "200 K": 0.145, "250 K": 0.148, "300 K": 0.15, "400 K": 0.151, "500 K": 0.152, "600 K": 0.153}}, "minimum_thermal_conductivity": {"method": "Cahill and Pohl's formula, for comparison, with the speeds of sound from Voigt's averages of VASP's r²SCAN+rVV10 elastic constants. For those a learned potential proposed how the ions follow a strain.", "known_error": "It reads high. For about 35 chalcogenides, the value at 300 K was a median 1.3 times the measured one, and 1.1 to 2.1 for eight in ten. Such cells' Young's moduli average about 14% under the measured ones, so the speeds are probably a little low.", "longitudinal_and_transverse_speeds_km_per_s": [2.58, 1.46], "at_300_k_w_per_m_k": 0.31, "at_high_temperature_w_per_m_k": 0.32}, "thermodynamics": {"method": "Our harmonic sums over the same r²SCAN+rVV10 modes of our DFT code, at constant volume.", "known_error": "They weren't checked against measurements. They leave out anharmonicity, expansion, the glass transition and the configurational entropy.", "heat_capacity_j_per_g_k": {"100 K": 0.211, "150 K": 0.259, "200 K": 0.286, "250 K": 0.302, "300 K": 0.312, "400 K": 0.323, "500 K": 0.328, "600 K": 0.331}, "vibrational_entropy_at_300_k_j_per_k_and_mole_of_atoms": 37.5, "zero_point_energy_mev_per_atom": 32.9}, "vibrations": {"method": "Our sums over the same harmonic r²SCAN+rVV10 modes and Allen–Feldman diffusivities of our DFT code, with the cells pooled. A participation ratio is 1 where all atoms share a mode's energy equally.", "known_error": "They weren't checked against measurements. In four cells of various glasses, VASP's wavenumbers agreed within about 5 cm⁻¹ (root mean square). So small a cell describes the lowest band poorly, and overstates a localised mode's participation ratio.", "columns": ["per cent of the modes", "their mean diffusivity in mm²/s", "per cent of the conductivity at 300 K", "their mean participation ratio at Γ", "per cent of the infrared intensity at Γ, by the Born charges of cells 1, 2, 3, 5 and 6"], "by_wavenumber_per_cm": {"0 to 50": [13.8, 0.31, 39.3, 0.31, 1.6], "50 to 100": [22.0, 0.171, 34.5, 0.38, 4.4], "100 to 150": [17.2, 0.095, 14.6, 0.31, 7.1], "150 to 200": [12.9, 0.042, 4.8, 0.19, 7.4], "200 to 250": [7.7, 0.018, 1.2, 0.08, 5.8], "250 to 300": [2.7, 0.009, 0.2, 0.04, 7.7], "300 to 350": [7.5, 0.022, 1.2, 0.08, 22.1], "350 to 400": [11.4, 0.043, 3.4, 0.14, 34.4], "400 to 450": [4.8, 0.026, 0.9, 0.11, 9.5]}}, "dielectric_response": {"method": "Perturbation theory in r²SCAN+rVV10 by our DFT code, on one shifted k-point, with the ions' part from the harmonic modes at Γ. One soft mode can dominate that part in a cell, so these are medians over cells 1, 2, 3, 5 and 6.", "known_error": "These weren't checked against measurements, and defect levels in a quenched cell's gap can inflate them. In 99 chalcogenide cells the electronic constant was a median 6% above that of a method in VASP, and the static one 9%. In cells 1, 2 and 3, the program warned that the k-points may be too few for this response.", "electronic_dielectric_constant": 8.48, "static_dielectric_constant": 13.9, "mean_born_charges_e": {"Ge": 2.4, "S": -1.74, "Te": -0.41}}, "run_times": ["r²SCAN+rVV10 relaxation, perturbation theory with a field and Allen–Feldman sums in our DFT code, 5 runs (100 atoms): 787 to 944 s each on 16 vCPUs (AMD EPYC).", "r²SCAN+rVV10 relaxation, perturbation theory and Allen–Feldman sums in our DFT code (100 atoms): 843 s on 16 vCPUs (AMD EPYC)."]}